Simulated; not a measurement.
{"formula": "HfAu3", "space_group": "Pmmn", "property": "relaxed structure and ground state", "method": {"name": "BLYP", "program": "dft", "in_general": "The crystal is relaxed with density functional theory in a plane-wave PAW code, using BLYP, a GGA functional, with spin. DFT starts from a learned potential's guess (PET-MAD or PET-OMat) where that lies near the starting structure, and from the starting structure too where the guess goes far. A few collinear magnetic orders are tried wherever a moment survives, and the relaxation keeps the starting symmetry unless such an order lowers it. All this is at 0 K, for perfectly ordered crystals, without zero-point energy, spin–orbit coupling, a Hubbard U or long-range dispersion forces."}, "values": {"volume_Å3_per_atom": 19.57, "density_g_per_cm3": 16.32, "formation_energy_eV_per_atom": -0.471, "band_gap_eV": 0.0, "magnetic_order": "none"}, "structure": {"origin_choice": 2, "cell": {"a": 4.953, "b": 6.302, "c": 5.015}, "sites": [["Hf", "2a", 0.25, 0.25, 0.162], ["Au", "2b", 0.25, 0.75, 0.1489], ["Au", "4e", 0.25, 0.4997, 0.6632]], "relaxed_in": "BLYP", "starting_structure": "a calculated one from the Materials Project", "before_relaxation": {"space_group": "Pmmn", "origin_choice": 2, "cell": {"a": 4.835, "b": 6.029, "c": 4.912}, "sites": [["Hf", "2a", 0.25, 0.25, 0.1597], ["Au", "2b", 0.25, 0.75, 0.1541], ["Au", "4e", 0.25, 0.5019, 0.6632]]}}, "notes_on_the_results": {"notes": ["Relaxed HfAu₃: space group Pmmn, 8 atoms in the primitive cell, 19.57 Å³ per atom, 16.32 g/cm³", "Neighbours: Hf has 12 Au at 2.93 to 3.15 Å [anticuboctahedron]. Au1 has 8 Au (2 at 2.90, 2 at 3.02 and 4 at 3.08 Å) and 4 Hf (2 at 2.93 and 2 at 3.15 Å) [anticuboctahedron]. Au2 has 8 Au at 2.90 to 3.15 Å and 4 Hf (1 at 2.96, 1 at 2.97 and 2 at 3.06 Å) [anticuboctahedron].", "Formation energy: −0.471 eV per atom, from hcp Hf (space group P6_3/mmc) and fcc Au (space group Fm-3m).", "Magnetism: no moments. No lower state came from starting with parallel or opposed spins.", "Band gap (BLYP): none, so it is a metal. The density of states at the Fermi level, averaged over about 0.1 eV, is 0.50 per eV per atom."]}, "run_times": {"this_calculation": ["BLYP single point, 12 runs: from 5 s (8 atoms, 216 k-points, light settings) to 26 s (16 atoms, 108 k-points, spin-polarised, light settings) on 4 vCPUs (AMD EPYC), summing to 2.4 min.", "BLYP single point, 2 runs (16 atoms, spin-polarised, light settings): 9 s (120 k-points) and 13 s (5×5×5 k-mesh) on 16 vCPUs (AMD EPYC).", "BLYP relaxation (8 atoms, 240 k-points, 6 steps): 23 s on 4 vCPUs (AMD EPYC).", "BLYP single point with band energies (8 atoms, 300 k-points, bands at 270 k-points): 24 s on 16 vCPUs (Intel Xeon).", "Together these used 23 vCPU-minutes."]}}